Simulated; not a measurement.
{"formula": "Y5RhIn2", "space_group": "Pbam", "property": "orbital make-up of the electronic states", "method": {"name": "r²SCAN, with Löwdin's projections of the states", "program": "our DFT code", "known_error": "In our tests on 61 crystals, our DFT code and VASP agreed within 0.05 eV on a centre and 1 point on a share nine times in ten, but another choice of orbitals often changes a share by 10 to 60% of itself, and typically moves a centre by 0.1 eV, or by 0.3 for an early metal's d and 0.7 for a metal's p."}, "notes": ["Our DFT code projects the states on free atoms' orbitals, made orthogonal by Löwdin's method, and our own script averages over energy, so counts and shares are approximate.", "A shell's centre is the mean energy of the middle 80% of its filled states, over all its element's atoms, and its marks are the means around their 10% and 90% points. Its count includes its share of the bonds, so a formally empty shell has one too.", "Energies are from the Fermi level, and states are counted down to −12 eV, or −17 for Y 4d, In 5s and In 5p. A shell may have gaps between its marks, so its centre is a mean and needn't be a level. Weight in a distant band can pull a mark far out, and the centre too.", "Densities of states are of both spins, and are converged to about 5%, except beside narrow peaks and in dips. Those at the Fermi level are averaged over about 0.1 eV, so beside a steep edge they take in its tail.", "The rest of the states lies in shells that aren't named, such as most elements' outer s, or in no orbital, as between the atoms. Most metals' empty p shells aren't projected on, so their neighbours' counts and shares take in part of that weight.", "The d shell of Y is wide enough to take in part of the neighbours' states, so its weight in the filled states and at the Fermi level can be too high.", "These states are calculated without spin–orbit coupling, which would split In 5p."], "values": {"filled_shells": {"Y 4d": {"electrons_per_atom": 1.9, "centre_eV": -1.6, "lower_mark_eV": -4.1, "upper_mark_eV": -0.3}, "Rh 4d": {"electrons_per_atom": 8.4, "centre_eV": -2.69, "lower_mark_eV": -3.0, "upper_mark_eV": -2.0}, "In 5s": {"electrons_per_atom": 1.2, "centre_eV": -5.65, "lower_mark_eV": -6.5, "upper_mark_eV": -3.7}, "In 5p": {"electrons_per_atom": 2.6, "centre_eV": -1.52, "lower_mark_eV": -3.3, "upper_mark_eV": -0.4}}, "states_at_the_fermi_level_per_eV_per_atom": 0.67, "mean_states_per_eV_per_atom_in_ranges_from_the_fermi_level": {"−1.5 to 0 eV": 0.79, "−0.3 to 0 eV": 0.78, "0 to 0.3 eV": 0.81, "0 to 1.5 eV": 0.91}, "shares_at_the_fermi_level_percent": {"Y 4d": 64, "In 5p": 21, "Rh 4d": 3, "the rest": 11}, "states_at_the_fermi_level_per_eV_per_atom_of_its_element": {"Y 4d": 0.68, "Rh 4d": 0.17, "In 5s": 0.013, "In 5p": 0.57}}, "structure": {"cell": {"a": 7.413, "b": 12.349, "c": 4.762}, "sites": [["Y", "2a", 0, 0, 0], ["Y", "4g", 0.1298, 0.2937, 0], ["Y", "4h", 0.183, 0.5779, 0.5], ["Rh", "2c", 0, 0.5, 0], ["In", "4h", 0.0889, 0.8349, 0.5]], "relaxed_in": "r²SCAN", "starting_structure": "a calculated one from the Alexandria database"}, "ground_state": {"method": "r²SCAN", "program": "our DFT code", "energy_above_hull_meV_per_atom": 36, "magnetic_order": "none"}, "notes_on_the_results": {"notes": ["Within 1.5 eV of the Fermi level the density of states, per eV and atom and averaged over about 0.1 eV, is highest (1.09) at +1.30 eV. Within 1.5 eV of the Fermi level it is lowest (0.52) at the lower end of that range."]}, "run_times": {"this_property": ["Our DFT code, r²SCAN single point with density of states (16 atoms, 120 k-points, 756-point k-mesh for the density of states): 43 s on 16 vCPUs (AMD EPYC)."]}}